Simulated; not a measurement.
{"formula": "Ca3Ni2In7", "space_group": "Cmmm", "property": "optical response and colour of a metal", "method": {"name": "r²SCAN", "program": "dft", "known_error": "In our tests on 21 metals, its reflectance near 633 nm missed the measured one by 4 percentage points in the median, but by 19 to 28 in copper, TiN and AuAl₂, and in an earlier test by 38 in VN."}, "notes": ["The spectrum is that of independent particles, without local fields or spin–orbit coupling. The free electrons' damping isn't calculated, but taken as 0.1 eV. The transitions between bands are smeared by 0.1 eV, and their lifetimes, which would smooth peaks and dips, are left out.", "A reflectance is a flat surface's at normal incidence, and the colour is that of its mirror reflection in daylight. They and ε are means over polarisations. The film is free-standing and has that mean ε, and the sunlight is AM1.5G. The sphere is far smaller than the wavelength, and a value for a range is a mean over photon energy.", "The lowest plasmon is taken as the first energy at which ε₁ rises through zero with an ε₂ under 2, or under 5 if that zero is sharp. The strongest peak of energy loss can lie far higher. Over 8 eV ε₁ often grazes zero, so the plasmon can be many eV wide, and another zero could have counted. Its energy hasn't been tested against measurement."], "structure": {"cell": {"a": 4.662, "b": 26.79, "c": 4.63}, "sites": [["Ca", "2a", 0, 0, 0], ["Ca", "4j", 0, 0.3187, 0.5], ["Ni", "4i", 0, 0.1241, 0], ["In", "2c", 0.5, 0, 0.5], ["In", "4i", 0, 0.2176, 0], ["In", "4i", 0, 0.4129, 0], ["In", "4j", 0, 0.0869, 0.5]], "relaxed_in": "r²SCAN", "starting_structure": "a calculated one from the Alexandria database"}, "values": {"unscreened_plasma_energy_of_free_electrons_eV": 3.95, "least_unscreened_plasma_energy_over_polarisations_eV": 3.14, "polarisation_of_plasmon_and_onset": "along c", "lowest_plasmon_eV": 11.43, "interband_onset_eV": null, "reflectance_percent": {"450 nm": 58, "550 nm": 67, "633 nm": 72, "650 nm": 72}, "permittivity_at_633_nm": {"ε1": -15, "ε2": 17}, "interband_ε2": {"0.5 eV": 64, "0.75 eV": 56, "1 eV": 50, "1.25 eV": 40, "1.5 eV": 32, "2 eV": 16, "3 eV": 8.8, "5 eV": 5.7}, "plasmonic_quality_−ε1/ε2_at_633_nm": 0.91, "colour_CIELAB": {"L*": 86, "a*": 0, "b*": 8, "C*": 8}, "sunlight_absorbed_by_an_opaque_piece_percent": 32, "daylight_through_a_10_nm_film_percent": 29, "width_of_hyperbolic_range_eV": 0.0, "absorption_of_a_small_sphere_in_water_um2_per_um3": {"400 to 700 nm": 21, "700 to 1350 nm": 3.9}, "mean_interband_ε2_from_800_to_2500_nm": 47}, "ground_state": {"method": "r²SCAN", "program": "dft", "energy_above_hull_meV_per_atom": 77, "magnetic_order": "none"}, "notes_on_the_results": {"notes": ["The free electrons' plasma energy is 3.95 eV (4.3 along a, 3.1 along b and 4.3 along c). The plasmon is given for light polarised along c, where the crystal conducts best. With the transitions between bands, the lowest plasmon lies at 11.43 eV, where that polarisation's ε₁ rises through zero and ε₂, with the free electrons' part, is 0.36.", "For light polarised along c, the ε₂ of the transitions between bands is already over 1 at 0.3 eV, the lowest energy that is looked at, so no onset is given. A clear window, in which it stays under 1 just above the plasmon, is looked for only where the plasmon lies under 5 eV.", "At 633 nm, by axis, ε is −12 + 18i along a, −22 + 16i along b and −12 + 17i along c. Depending on the polarisation, it reflects 68% along a, 79% along b and 68% along c, a contrast of 11 points.", "The absorption of a small sphere of it in water has no strong, clear peak between 0.5 and 5 eV, but rises to 90 μm² per μm³ by 5 eV. The sphere's plasmon needs ε₁ near −3.5 and a small ε₂.", "From 0.44 eV to 0.88 eV, ε₁ is negative for one polarisation and positive for another. But to count as hyperbolic it has to be larger in size than ε₂ in both, and no such range is 0.05 eV wide. Within that stretch it comes nearest at 0.60 eV, where ε is −33 + 53i along a, 16 + 90i along b and −42 + 51i along c.", "The remaining notes are on the crystal's structure and ground state.", "The crystal's relaxation began in space group P2/m with 12 atoms in the primitive cell, and ended within 0.03 Å of the higher symmetry of space group Cmmm."]}, "run_times": {"this_property": ["r²SCAN single point with independent-particle optics (12 atoms, 224 k-points, 112-point k-mesh for the optics, 187 bands, k·p interpolation between the k-points): 74 s on 16 vCPUs (AMD EPYC)."]}}